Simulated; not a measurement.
{"material": "amorphous SiO₂/largely crystalline HfO₂ with an oxide layer of 75% Ta and 25% Pr", "family": "dipole layers between amorphous silica and largely crystalline hafnia", "design": {"dopant": "Pr", "codopant": "Ta", "share": 75}, "added_cations_1e14_per_cm2": {"Pr": 1.81, "Ta": 5.44}, "method": "Learned potentials made this structure. NEP89 quenched the two films, and PET-MAD relaxed them, and then, with every mass set to 25 u, melted the middle of the stack at 5000 K, held it at 3200 K for 4.5 ps, cooled it to 1400 K in 9 ps and then to 100 K, and relaxed it. r²SCAN in our DFT code at 500 eV (PAW, Γ point, dipole correction) then relaxed it for up to 12 steps, towards 0.12 eV/Å. Atoms tagged 0 stayed where the potentials put them, and those tagged 2 moved as one body. The undoped stacks' and crystalline oxides' values were calculated beforehand in our DFT code, with the same PAW files. A threshold shift is the vacuum step of a blank, which is the same stack with a layer of HfO₂, less this stack's. The learned potential is poor for open 4f shells, so it melted La in place of Pr, and only the DFT relaxation tells the two apart. There Pr is trivalent, with its 4f electrons held in the core, so their levels are left out of the gap.", "check_against_measurements": "This method missed its check: for six elements, differences between mean shifts were 0.32 V off, where 0.25 was allowed and predicting no change gives 0.44. That supports a large change's direction, and not its size. The other quantities are unchecked. No measured shift was compared for Pr.", "limits": "There is no silicon channel, gate metal or fixed charge, and the layer was put at the interface by hand. The potentials have no explicit long-range electrostatics. PET-MAD's energies favour large dipoles more than r²SCAN's do, so it probably exaggerates differences between layers. The slab's free faces can set its gap. The melt's height is fixed by an assumed volume for each oxide, which the added thickness mostly repeats.", "note": "This is one small glass. Its step scatters from glass to glass by 0.6 to 1.2 V, depending on the layer, so only the mean of many is a prediction. A state's shares are as our DFT code divides it among the atoms, and another division would give other shares.", "caution": "Some of these results are doubtful; see the notes after them.", "zero_of_the_shifts": "The blank only adds HfO₂ to HfO₂, which should shift nothing, yet its vacuum step lies 0.26 ± 0.05 V from that of the stack with no layer, for an unknown cause. So the zero of these shifts is unsure by about that much, and those from the blank were mostly more negative than the measured ones. This layer's mean shift is negative from the blank and positive from the stack with no layer, so the calculation doesn't show which way it moves a threshold.", "threshold_shift_of_all_cells_V": {"mean": -0.26, "standard_error": 0.074, "cells": 127, "mean_from_the_stack_with_no_layer": 0.009}, "r2SCAN": {"vacuum_step_hafnia_less_silica_eV": -0.342, "slab_gap_eV": 3.549, "highest_filled_state_shares": {"Si": 0.0, "O": 0.96, "Hf": 0.03, "Ta": 0.01, "Pr": 0.0}, "lowest_empty_state_shares": {"Si": 0.47, "O": 0.52, "Hf": 0.0, "Ta": 0.0, "Pr": 0.0}, "threshold_shift_V": -0.619, "largest_force_left_eV_per_angstrom": 0.056, "dopants": {"Pr": {"effective_coordination_number": 5.23, "oxygen_bond_angstrom": 2.393, "share_of_its_oxygens_on_Si": 0.33, "share_of_its_oxygens_on_Hf": 0.67}, "Ta": {"effective_coordination_number": 5.07, "oxygen_bond_angstrom": 1.943, "share_of_its_oxygens_on_Si": 0.04, "share_of_its_oxygens_on_Hf": 0.79}}, "Si_O_Si_bridges": 44, "oxygens_on_one_Si": 7, "O_O_bonds": 0}, "structure_from_the_learned_potentials": {"cell_angstrom": [10.5, 10.5, 30.0], "elements": "Si O Si O O Si Si O Si O O O O Si O Si O O O O Si O Si O O Si Si Si O O O O Si O O Si O O O Si O O O Si O Si O O O O O O O Si Si O O O O O O O Si Si Si O Si O O Si O O Hf Hf Hf Hf Hf O O O Hf Hf O Hf Hf O O O O O O Hf O O O O O O Hf Hf O Hf O O O O O O Hf O O O Hf O Hf O Hf Hf O O O O O Hf O Hf O O O O O Hf Hf O Hf Hf O O O O O O O O O O O O O O O O Ta Pr Ta O O O O O O O O Ta Pr Ta Ta O Ta O", "tags": "11110010100100000000010111100001010100101010001010110011000111111111001122212222211122112112121211111212111212122212112122121212122112212111212211111111111111111111111111", "positions_angstrom": [[7.182, 4.766, 9.257], [4.15, 4.448, 11.594], [2.726, 2.345, 14.372], [4.08, 9.13, 19.108], [0.617, 8.298, 5.895], [5.634, 7.336, 8.575], [4.89, 3.17, 10.909], [6.863, 6.361, 9.025], [8.06, 7.717, 12.631], [8.092, 10.269, 7.971], [0.619, 5.64, 6.03], [4.953, 8.11, 9.799], [3.835, 1.949, 5.404], [0.667, 4.243, 6.86], [4.625, 6.351, 7.749], [8.202, 0.136, 6.376], [4.425, 3.103, 7.646], [7.179, 9.641, 5.565], [0.771, 4.534, 8.459], [8.822, 2.155, 8.605], [4.677, 1.736, 8.484], [3.999, 2.207, 9.891], [8.435, 2.931, 7.238], [2.438, 8.905, 9.945], [9.376, 0.283, 12.902], [3.142, 5.722, 11.548], [4.66, 0.678, 12.638], [1.352, 7.004, 6.491], [7.817, 1.752, 6.254], [5.42, 7.312, 5.403], [9.778, 3.491, 6.538], [8.54, 8.7, 11.408], [3.579, 0.453, 6.047], [2.825, 4.311, 17.349], [2.006, 3.444, 6.428], [3.85, 8.593, 10.854], [9.753, 10.49, 5.896], [1.272, 7.04, 8.124], [3.608, 7.294, 11.806], [5.799, 8.831, 5.969], [4.147, 10.013, 11.527], [2.869, 7.014, 5.942], [3.797, 3.463, 14.829], [7.788, 0.97, 9.019], [6.238, 1.427, 8.808], [0.658, 9.84, 6.392], [8.518, 4.689, 10.157], [2.009, 0.063, 5.838], [0.026, 6.314, 10.326], [0.725, 9.852, 8.001], [8.131, 0.599, 10.533], [6.48, 7.534, 12.699], [3.978, 0.544, 7.625], [3.627, 3.347, 6.25], [9.499, 5.386, 11.235], [1.455, 3.079, 13.692], [5.976, 8.555, 7.562], [4.214, 4.76, 5.651], [7.401, 4.099, 7.761], [5.772, 5.158, 18.122], [8.57, 8.394, 14.028], [5.345, 2.037, 11.979], [0.885, 4.555, 13.321], [1.158, 5.875, 9.273], [9.111, 10.197, 11.455], [6.398, 5.707, 15.678], [1.067, 9.504, 9.506], [2.066, 5.483, 12.684], [4.566, 9.791, 5.486], [4.319, 6.324, 6.146], [0.069, 10.036, 10.571], [2.562, 5.716, 10.023], [6.784, 4.347, 23.065], [9.372, 2.594, 24.164], [4.121, 9.596, 24.156], [4.676, 4.557, 16.249], [9.374, 9.593, 24.161], [8.225, 0.847, 24.589], [5.375, 6.095, 22.581], [2.654, 6.096, 22.776], [1.538, 4.347, 23.068], [4.077, 7.796, 17.495], [3.842, 6.411, 16.072], [7.717, 2.569, 20.35], [9.371, 6.092, 24.163], [5.416, 4.349, 24.54], [6.181, 0.059, 18.038], [8.798, 4.674, 16.965], [0.165, 7.849, 24.53], [6.064, 7.791, 20.809], [9.32, 3.886, 20.395], [1.538, 7.847, 23.06], [5.64, 10.423, 13.606], [8.224, 4.347, 24.592], [2.094, 0.382, 18.028], [0.164, 4.342, 24.538], [9.167, 7.754, 21.128], [1.461, 0.868, 21.027], [2.386, 6.012, 20.333], [0.444, 2.561, 20.423], [0.182, 2.21, 18.399], [6.787, 7.842, 23.062], [9.414, 10.044, 17.086], [2.651, 2.599, 22.78], [0.687, 9.689, 15.117], [2.444, 2.672, 19.473], [3.802, 9.373, 15.981], [0.126, 2.589, 22.582], [5.719, 5.862, 20.137], [7.906, 6.093, 22.77], [1.936, 8.196, 17.29], [5.372, 2.605, 22.58], [6.788, 0.847, 23.062], [2.651, 9.597, 22.768], [9.445, 9.659, 20.675], [5.414, 0.848, 24.529], [9.207, 10.189, 14.854], [2.323, 9.828, 19.951], [8.225, 7.839, 24.589], [0.613, 6.075, 19.233], [7.9, 2.598, 22.775], [2.974, 7.85, 24.587], [6.752, 0.841, 21.013], [4.122, 2.598, 24.166], [2.104, 7.9, 20.949], [1.535, 0.846, 23.062], [5.666, 2.632, 19.489], [2.974, 0.845, 24.587], [1.382, 4.336, 21.05], [0.123, 9.598, 22.576], [5.415, 7.847, 24.533], [5.711, 9.72, 20.217], [9.479, 5.987, 20.402], [2.974, 4.35, 24.597], [4.123, 6.097, 24.166], [4.069, 2.596, 20.723], [5.374, 9.592, 22.573], [6.253, 3.041, 16.314], [9.299, 1.27, 20.64], [6.783, 4.33, 21.016], [0.13, 6.092, 22.583], [7.32, 9.859, 15.747], [0.165, 0.842, 24.536], [7.897, 9.594, 22.78], [0.359, 5.412, 14.564], [9.116, 1.74, 15.576], [6.065, 3.904, 10.049], [3.292, 1.215, 13.361], [10.337, 4.298, 12.08], [4.053, 0.574, 20.625], [6.137, 7.831, 17.38], [2.202, 1.505, 15.736], [9.372, 2.825, 17.005], [5.802, 8.422, 14.607], [5.884, 1.909, 17.711], [4.048, 4.668, 20.721], [4.069, 2.088, 17.445], [7.797, 9.409, 19.458], [0.418, 9.417, 19.531], [7.785, 6.084, 19.289], [8.76, 6.297, 12.306], [3.852, 6.564, 19.107], [0.631, 3.521, 16.521], [2.043, 9.872, 16.391], [0.88, 5.94, 16.616], [7.362, 5.991, 17.251], [7.834, 9.24, 17.499], [7.939, 2.32, 18.316], [2.097, 2.553, 17.538], [8.611, 7.471, 17.067]]}, "structure_after_r2SCAN": {"cell_angstrom": [10.5, 10.5, 30.0], "elements": "Si O Si O O Si Si O Si O O O O Si O Si O O O O Si O Si O O Si Si Si O O O O Si O O Si O O O Si O O O Si O Si O O O O O O O Si Si O O O O O O O Si Si Si O Si O O Si O O Hf Hf Hf Hf Hf O O O Hf Hf O Hf Hf O O O O O O Hf O O O O O O Hf Hf O Hf O O O O O O Hf O O O Hf O Hf O Hf Hf O O O O O Hf O Hf O O O O O Hf Hf O Hf Hf O O O O O O O O O O O O O O O O Ta Pr Ta O O O O O O O O Ta Pr Ta Ta O Ta O", "tags": "11110010100100000000010111100001010100101010001010110011000111111111001122212222211122112112121211111212111212122212112122121212122112212111212211111111111111111111111111", "positions_angstrom": [[7.164, 4.758, 9.251], [4.155, 4.451, 11.583], [2.524, 2.115, 14.262], [3.875, 8.752, 18.994], [0.617, 8.298, 5.895], [5.634, 7.336, 8.575], [4.878, 3.159, 10.915], [6.863, 6.361, 9.025], [7.855, 7.654, 12.484], [8.092, 10.269, 7.971], [0.619, 5.64, 6.03], [4.901, 8.05, 9.79], [3.835, 1.949, 5.404], [0.667, 4.243, 6.86], [4.625, 6.351, 7.749], [8.202, 0.136, 6.376], [4.425, 3.103, 7.646], [7.179, 9.641, 5.565], [0.771, 4.534, 8.459], [8.822, 2.155, 8.605], [4.677, 1.736, 8.484], [3.99, 2.208, 9.881], [8.435, 2.931, 7.238], [2.404, 8.886, 9.97], [9.313, 0.135, 12.888], [3.092, 5.677, 11.564], [4.589, 0.637, 12.598], [1.352, 7.004, 6.491], [7.817, 1.752, 6.254], [5.42, 7.312, 5.403], [9.778, 3.491, 6.538], [8.42, 8.645, 11.305], [3.579, 0.453, 6.047], [2.822, 3.824, 17.288], [2.006, 3.444, 6.428], [3.822, 8.541, 10.858], [9.753, 10.49, 5.896], [1.272, 7.04, 8.124], [3.507, 7.263, 11.817], [5.799, 8.831, 5.969], [4.193, 9.968, 11.46], [2.869, 7.014, 5.942], [3.611, 3.215, 14.709], [7.788, 0.97, 9.019], [6.238, 1.427, 8.808], [0.658, 9.84, 6.392], [8.528, 4.657, 10.087], [2.009, 0.063, 5.838], [-0.01, 6.32, 10.313], [0.725, 9.852, 8.001], [8.104, 0.588, 10.532], [6.274, 7.496, 12.497], [3.978, 0.544, 7.625], [3.627, 3.347, 6.25], [9.451, 5.375, 11.195], [1.281, 2.899, 13.587], [5.976, 8.555, 7.562], [4.214, 4.76, 5.651], [7.401, 4.099, 7.761], [5.596, 4.884, 17.96], [8.262, 8.301, 13.929], [5.286, 2.014, 11.989], [0.802, 4.426, 13.285], [1.136, 5.876, 9.276], [9.048, 10.115, 11.421], [6.22, 5.417, 15.523], [1.038, 9.474, 9.508], [2.024, 5.341, 12.683], [4.566, 9.791, 5.486], [4.319, 6.324, 6.146], [-0.0, 9.963, 10.547], [2.528, 5.687, 10.033], [6.555, 3.941, 22.943], [9.143, 2.187, 24.042], [3.892, 9.19, 24.034], [4.578, 4.256, 16.095], [9.145, 9.187, 24.039], [7.996, 0.441, 24.467], [5.146, 5.688, 22.458], [2.424, 5.69, 22.654], [1.309, 3.94, 22.946], [3.943, 7.47, 17.392], [3.509, 6.032, 16.042], [7.518, 2.175, 20.192], [9.142, 5.686, 24.041], [5.186, 3.943, 24.418], [6.008, -0.362, 18.039], [8.554, 4.316, 16.84], [-0.064, 7.442, 24.408], [5.858, 7.389, 20.665], [9.114, 3.494, 20.24], [1.309, 7.441, 22.938], [5.521, 10.424, 13.64], [7.994, 3.94, 24.47], [1.856, 0.009, 17.891], [-0.065, 3.936, 24.415], [9.006, 7.336, 20.998], [1.204, 0.424, 20.898], [2.214, 5.612, 20.229], [0.241, 2.158, 20.313], [-0.006, 1.817, 18.299], [6.558, 7.435, 22.939], [9.275, 9.74, 17.006], [2.422, 2.192, 22.658], [0.516, 9.391, 15.001], [2.253, 2.255, 19.398], [3.66, 9.019, 15.821], [-0.103, 2.182, 22.46], [5.527, 5.467, 19.993], [7.676, 5.686, 22.648], [1.806, 7.898, 17.191], [5.143, 2.198, 22.458], [6.559, 0.44, 22.94], [2.422, 9.191, 22.646], [9.283, 9.255, 20.567], [5.185, 0.442, 24.406], [9.058, 9.997, 14.818], [2.09, 9.418, 19.81], [7.996, 7.433, 24.467], [0.483, 5.67, 19.063], [7.671, 2.192, 22.653], [2.745, 7.444, 24.465], [6.5, 0.485, 20.887], [3.892, 2.192, 24.044], [1.899, 7.498, 20.83], [1.306, 0.44, 22.94], [5.471, 2.27, 19.281], [2.745, 0.439, 24.465], [1.156, 3.953, 20.925], [-0.106, 9.191, 22.454], [5.186, 7.441, 24.411], [5.497, 9.341, 20.11], [9.333, 5.592, 20.235], [2.745, 3.944, 24.475], [3.894, 5.691, 24.044], [3.931, 2.193, 20.588], [5.145, 9.186, 22.451], [5.982, 2.683, 16.201], [9.073, 0.871, 20.51], [6.558, 3.922, 20.88], [-0.099, 5.686, 22.461], [7.152, 9.751, 15.746], [-0.064, 0.435, 24.414], [7.668, 9.188, 22.657], [0.281, 5.225, 14.55], [8.984, 1.502, 15.46], [6.064, 3.887, 10.054], [3.126, 1.069, 13.184], [10.272, 4.272, 12.019], [3.826, 0.182, 20.51], [5.956, 7.56, 17.158], [2.03, 1.206, 15.588], [9.215, 2.527, 16.933], [5.716, 8.37, 14.524], [5.674, 1.463, 17.547], [3.853, 4.266, 20.573], [3.864, 1.471, 17.364], [7.632, 9.01, 19.383], [0.21, 8.977, 19.375], [7.624, 5.709, 19.141], [8.616, 6.252, 12.219], [3.649, 6.204, 18.982], [0.515, 3.22, 16.514], [1.893, 9.539, 16.242], [1.136, 5.55, 16.58], [7.215, 5.69, 17.105], [7.687, 8.94, 17.436], [7.756, 1.935, 18.161], [1.928, 2.139, 17.465], [8.411, 7.187, 16.952]]}, "notes_on_the_results": {"known_limit": "Where our DFT code holds a lanthanide's 4f shell in the core, it uses pslibrary's PAW files with an added f projector. That projector was set by agreement with VASP, so a repeat in VASP isn't wholly independent. "}, "run_times": ["melt and quench of 2 cells with the learned potential PET-MAD, 64 runs (170 atoms): 3,091 to 5,997 s each on 4 vCPUs (AMD EPYC, Intel Xeon).", "r²SCAN relaxation in our DFT code, 128 runs (170 atoms): 136 to 836 s each on 16 vCPUs (AMD EPYC, Intel Xeon).", "HSE06 single point in our DFT code, 4 runs (170 atoms): 491 to 578 s each on 16 vCPUs (AMD EPYC)."]}